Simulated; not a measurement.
{"formula": "Li2Pt3B", "space_group": "P4_332", "property": "sound speeds, the Debye temperature, and rough estimates of the thermal conductivity", "method": {"name": "Christoffel's equation for sound, starting from the crystal as relaxed in PBEsol", "program": "dft", "in_general": "The elastic constants, from strained cells in the ground state's own method, give the speeds and the Debye temperature. Cahill's model gives the conductivity of a glass, and Slack's formula a rough one for the crystal, with no scattering calculated and the anharmonicity guessed from Poisson's ratio. In our test on 51 measured crystals, with r²SCAN's elastic constants, Slack's was typically off by a factor of 2.6, either way. The ground state's own program gives the stresses. Our own scripts fit the elastic constants to them, and apply the published formulas."}, "caution": "Some of these results are doubtful; see the notes after them.", "structure": {"cell": {"a": 6.755}, "sites": [["Li", "8c", 0.4457, 0.4457, 0.4457], ["Pt", "12d", 0.125, 0.6896, 0.5604], ["B", "4a", 0.125, 0.125, 0.125]], "relaxed_in": "PBEsol", "starting_structure": "a measured one from the Crystallography Open Database"}, "values": {"longitudinal_sound_speed_of_a_polycrystal_in_km/s": null, "shear_sound_speed_of_a_polycrystal_in_km/s": null, "Debye_mean_of_the_sound_speeds_in_km/s": null, "highest_sound_speed_in_any_direction_in_km/s": null, "lowest_sound_speed_in_any_direction_in_km/s": null, "acoustic_impedance_of_a_polycrystal_in_MRayl": null, "Debye_temperature_from_the_elastic_constants_in_K": null, "least_lattice_thermal_conductivity_at_300_K_by_Cahill's_model_in_W/(m_K)": null, "lattice_thermal_conductivity_at_300_K_by_Slack's_formula_in_W/(m_K)": null}, "notes_on_the_results": {"notes": ["Sound, from the elastic constants by the DFT code's PBEsol: there are no speeds to give.", "Stiffness: a strain of about 2% moves atoms by up to 0.18 Å, which gains up to 8 meV per atom, so the crystal is unstable or nearly so, and there are no reliable elastic constants.", "A linear fit to the stresses all the same gives, in GPa, C₁₁ = 211, C₁₂ = 146, C₄₄ = 56.5 (atoms relaxed under strains of about 2%). Hill's mean of those gives a bulk modulus of 168 GPa and a shear modulus of 45.2 GPa. These numbers may be far off, and don't count as results."]}, "run_times": {"this_calculation": ["PBEsol relaxation in a fixed cell for the elastic constants, 2 runs (24 atoms, 10×10×10 k-mesh): 6.6 min (12 steps) and 13 min (13 steps) on 16 vCPUs.", "PBEsol single point for the elastic constants (24 atoms, 10×10×10 k-mesh): 9 s on 16 vCPUs (AMD EPYC).", "Together these used 5.3 vCPU-hours."]}}